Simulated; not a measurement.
{"material": "amorphous In₃₀Si₂₈Ga₂₂Zn₂₀ oxide", "family": "amorphous oxide semiconductors", "design": {"base": "Zn", "second": "Ga", "second_percent": 22, "third": "Si", "third_percent": 28, "fourth": "In", "fourth_percent": 30}, "nominal_atomic_percent": {"Ga": 8.66, "In": 11.81, "O": 60.63, "Si": 11.02, "Zn": 7.87}, "method": "One cell of this glass, which learned potentials quenched from the melt and DFT then relaxed. One cell's values scatter about the glass's. Springs kept the hot anions from pairing. So fast a quench leaves more disorder than a real glass has, and the composition may really crystallise or unmix. VASP then calculated the cells in r²SCAN+rVV10 at one k-point, without spin. A cell counts as relaxed if no force is over 0.15 eV/Å. A learned potential proposes how the ions follow a strain or a field, and directions in which it slides are pinned. That can leave one cell's modulus a fifth too high. The moduli are Voigt's averages, an upper bound. Neighbours are counted within 1.32 times the cation's usual distance to its three nearest anions, and their means are over the cations. The mean bond length averages each kind of bond's median. The formation energy is from the elements' crystals and molecules, whose runs had their own cutoff and k-meshes, with no correction. The electrons' responses are plain r²SCAN's. The spectrum is of independent electrons on a finer mesh, with the empty bands raised by HSE06's shift. Tauc's line is fitted where α is 30,000 to 200,000 per cm, and no gap is given where it ends well below the cells' lowest transitions. The index is at 633 nm, from ε∞ in a finite field, with that spectrum's dispersion.", "check_against_measurements": {"summary": "Against measurements on dense films and bulk glasses of oxides and oxynitrides, this method's mean error, and its root-mean-square error in a change, were: density 1% low and 5% (45 cases); Young's modulus 18% low and 21% (29 cases); index 1% high and 3% (34 cases); dielectric constant κ 3% low and 37% (76 cases); Tauc gap 13% low and 23% (31 cases, and 1 with no value). Over amorphous materials of all sorts, they were 1% high and 2% for 50 bond lengths, and 1% high and 13% for 53 coordination numbers. No formation energy or thermal conductivity was compared.", "properties": {"density": {"bar": "met", "least_change_taken_as_resolved": "12%"}, "Young's modulus": {"bar": "missed, with an error in a change of 21% (23% among films), against a bar of 11% and 64% for predicting no change", "least_change_taken_as_resolved": "26%"}, "refractive index": {"bar": "missed, with an error in a change of 4.1% among films, against a bar of 3.5% and 19% for predicting no change", "least_change_taken_as_resolved": "7%"}, "dielectric constant κ": {"bar": "missed, with an error in a change of 37% (45% among films), against a bar of 15% and 90% for predicting no change", "least_change_taken_as_resolved": "57%"}, "mean bond length": {"bar": "missed, with an error in a change of 2.7% among films, against a bar of 2% and 22% for predicting no change", "least_change_taken_as_resolved": "4%"}, "mean coordination number": {"bar": "missed, with an error in a change of 13% (15% among films), against a bar of 10% and 69% for predicting no change", "least_change_taken_as_resolved": "17%"}}}, "atoms_in_the_cell": {"Ga": 9, "In": 13, "O": 63, "Si": 11, "Zn": 8}, "density_g_per_cm3": 4.773, "youngs_modulus_gpa": 90.463, "mean_coordination": 4.659, "mean_bond_length_angstrom": 1.94, "formation_energy_ev_per_atom": -2.152, "bulk_modulus_gpa": 73.592, "shear_modulus_gpa": 34.924, "failures": [], "structure_from_the_learned_potential": {"cubic_cell_side_angstrom": 11.158, "positions_angstrom": {"Ga": [[1.884, 10.44, 9.705], [9.151, 6.299, 10.456], [9.896, 5.647, 1.955], [3.424, 6.194, 7.988], [1.594, 3.847, 6.899], [4.336, 0.711, 9.797], [2.589, 1.543, 1.223], [9.179, 11.044, 4.857], [1.872, 2.367, 9.431]], "In": [[3.425, 0.679, 6.567], [9.913, 5.02, 4.889], [4.913, 9.027, 8.29], [4.482, 5.027, 2.088], [1.636, 10.719, 3.503], [7.213, 0.115, 8.006], [7.529, 0.25, 0.19], [8.328, 7.802, 5.015], [0.506, 7.697, 9.368], [6.241, 7.913, 0.699], [1.366, 4.927, 0.527], [9.487, 9.11, 1.863], [0.101, 1.729, 5.686]], "O": [[3.712, 2.249, 8.982], [4.059, 1.986, 5.092], [10.6, 10.846, 6.201], [7.305, 2.047, 7.432], [8.918, 5.176, 8.756], [9.258, 6.513, 6.396], [1.626, 8.941, 10.701], [8.996, 4.668, 0.567], [6.806, 6.139, 7.373], [7.603, 10.805, 5.804], [9.112, 1.833, 5.325], [5.04, 9.154, 1.799], [4.262, 7.513, 7.044], [2.648, 5.323, 6.486], [7.787, 9.346, 0.496], [4.629, 5.117, 8.795], [0.965, 0.706, 1.701], [6.134, 3.958, 3.136], [8.873, 9.436, 3.856], [2.283, 6.738, 9.238], [3.428, 11.131, 2.571], [5.101, 3.735, 0.564], [2.04, 2.986, 0.047], [2.468, 4.074, 4.341], [9.673, 7.818, 9.428], [10.047, 2.488, 1.828], [1.981, 10.413, 5.696], [6.954, 9.233, 8.281], [10.001, 2.341, 7.658], [6.405, 8.545, 5.373], [7.754, 2.288, 0.596], [3.078, 6.052, 0.952], [10.514, 0.48, 3.638], [1.811, 2.002, 6.953], [1.662, 6.654, 4.401], [4.238, 5.984, 4.283], [10.032, 2.689, 10.372], [8.458, 4.15, 6.371], [0.354, 5.008, 2.295], [6.381, 6.256, 2.074], [11.066, 5.754, 10.383], [8.669, 4.891, 3.181], [0.153, 3.887, 5.75], [9.62, 11.098, 1.246], [1.622, 1.615, 4.182], [9.512, 7.221, 1.131], [5.179, 10.618, 6.594], [7.349, 6.782, 10.472], [0.919, 9.484, 8.067], [5.612, 10.652, 3.956], [4.878, 7.937, 10.143], [0.645, 8.902, 3.143], [3.078, 0.357, 11.04], [0.904, 0.809, 9.415], [3.472, 10.626, 8.577], [8.725, 11.054, 9.512], [0.274, 8.393, 5.745], [1.236, 3.947, 8.685], [6.064, 0.394, 9.794], [3.415, 2.675, 2.476], [5.865, 0.587, 1.608], [7.075, 6.119, 4.629], [10.225, 6.926, 3.947]], "Si": [[7.049, 5.296, 3.234], [2.973, 2.539, 4.051], [8.282, 5.548, 7.315], [0.469, 7.734, 4.261], [0.678, 9.777, 6.502], [6.167, 10.14, 5.359], [2.791, 5.577, 4.822], [4.985, 10.621, 2.436], [10.562, 0.981, 2.071], [9.179, 3.051, 0.528], [8.648, 2.537, 6.752]], "Zn": [[4.476, 3.739, 10.014], [10.167, 1.077, 9.224], [10.504, 4.111, 9.116], [3.112, 7.617, 10.901], [6.091, 6.25, 9.21], [8.283, 9.036, 9.657], [5.524, 6.76, 5.725], [6.086, 2.55, 1.703]]}}, "structure_relaxed_by_dft": {"cubic_cell_side_angstrom": 11.127, "positions_angstrom": {"Ga": [[1.88, 10.402, 9.69], [9.122, 6.266, 10.43], [9.897, 5.633, 1.956], [3.415, 6.181, 7.97], [1.589, 3.853, 6.869], [4.335, 0.695, 9.763], [2.6, 1.544, 1.217], [9.151, 11.018, 4.844], [1.871, 2.354, 9.369]], "In": [[3.415, 0.691, 6.573], [9.851, 4.997, 4.882], [4.904, 8.999, 8.263], [4.458, 5.002, 2.096], [1.627, 10.693, 3.493], [7.213, 0.1, 7.986], [7.522, 0.239, 0.194], [8.31, 7.794, 5.021], [0.497, 7.672, 9.35], [6.226, 7.885, 0.714], [1.38, 4.918, 0.481], [9.495, 9.087, 1.859], [0.098, 1.732, 5.659]], "O": [[3.715, 2.22, 8.908], [4.057, 1.991, 5.098], [10.56, 10.824, 6.204], [7.264, 2.038, 7.428], [8.856, 5.131, 8.745], [9.238, 6.497, 6.397], [1.597, 8.911, 10.701], [8.962, 4.665, 0.567], [6.766, 6.146, 7.353], [7.584, 10.766, 5.805], [9.071, 1.837, 5.307], [5.016, 9.117, 1.808], [4.23, 7.508, 7.01], [2.636, 5.333, 6.457], [7.77, 9.312, 0.525], [4.609, 5.083, 8.771], [0.966, 0.722, 1.684], [6.112, 3.931, 3.148], [8.847, 9.413, 3.844], [2.274, 6.719, 9.229], [3.417, 11.112, 2.57], [5.106, 3.741, 0.564], [2.092, 2.985, 0.017], [2.476, 4.076, 4.319], [9.638, 7.776, 9.368], [10.004, 2.502, 1.849], [1.97, 10.387, 5.681], [6.941, 9.188, 8.246], [9.959, 2.352, 7.645], [6.379, 8.521, 5.351], [7.732, 2.279, 0.584], [3.072, 6.047, 0.965], [10.503, 0.486, 3.638], [1.794, 2.0, 6.942], [1.661, 6.659, 4.372], [4.233, 5.991, 4.257], [10.035, 2.682, 10.361], [8.408, 4.145, 6.355], [0.391, 4.974, 2.267], [6.369, 6.226, 2.069], [11.034, 5.724, 10.335], [8.654, 4.836, 3.16], [0.152, 3.883, 5.715], [9.592, 11.08, 1.252], [1.626, 1.622, 4.167], [9.518, 7.206, 1.117], [5.153, 10.591, 6.575], [7.324, 6.777, 10.446], [0.921, 9.436, 8.047], [5.609, 10.638, 3.939], [4.868, 7.926, 10.118], [0.613, 8.885, 3.105], [3.079, 0.339, 11.012], [0.895, 0.799, 9.381], [3.457, 10.58, 8.551], [8.711, 11.001, 9.494], [0.241, 8.379, 5.708], [1.242, 3.958, 8.66], [6.061, 0.361, 9.765], [3.435, 2.679, 2.469], [5.845, 0.582, 1.588], [7.086, 6.102, 4.613], [10.183, 6.893, 3.915]], "Si": [[7.041, 5.265, 3.223], [2.983, 2.54, 4.043], [8.239, 5.539, 7.306], [0.45, 7.714, 4.229], [0.667, 9.748, 6.487], [6.143, 10.118, 5.345], [2.784, 5.582, 4.798], [4.968, 10.592, 2.429], [10.538, 0.997, 2.07], [9.155, 3.05, 0.532], [8.602, 2.536, 6.737]], "Zn": [[4.428, 3.707, 10.001], [10.133, 1.07, 9.207], [10.467, 4.088, 9.064], [3.108, 7.606, 10.886], [6.051, 6.238, 9.202], [8.237, 8.967, 9.647], [5.509, 6.741, 5.702], [6.078, 2.539, 1.712]]}}, "run_times": ["melt and quench on the learned potential PET-MAD-S 1.6 (with VASP's single points, to correct its pressure), 6 runs (97 to 104 atoms): 2,136 to 4,753 s each on 16 vCPUs (AMD EPYC, Intel Xeon).", "r²SCAN+rVV10 relaxation in VASP, 6 runs (97 to 104 atoms): 894 to 3,246 s each on 16 vCPUs (AMD EPYC, Intel Xeon).", "r²SCAN response to a field in VASP, 4 runs (97 to 99 atoms): 988 to 3,416 s each on 16 vCPUs (AMD EPYC, Intel Xeon).", "r²SCAN+rVV10 force constants in VASP, 4 runs (97 to 99 atoms): 1,271 to 2,488 s each on 16 vCPUs (AMD EPYC, Intel Xeon).", "r²SCAN+rVV10 elastic constants in VASP, 6 runs (97 to 104 atoms): 2,048 to 3,953 s each on 16 vCPUs (AMD EPYC, Intel Xeon).", "HSE06 levels in VASP, 4 runs (97 to 99 atoms): 315 to 805 s each on 16 vCPUs (AMD EPYC, Intel Xeon).", "r²SCAN optical spectrum in VASP, 4 runs (97 to 99 atoms): 1,368 to 2,299 s each on 16 vCPUs (AMD EPYC, Intel Xeon)."]}